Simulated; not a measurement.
{"formula": "Ca3Al2O6", "space_group": "I4/mmm", "property": "point defect", "of": {"defect": "La on Ca's site", "site": ["Ca", "4e", 0, 0, 0.1829]}, "method": {"name": "HSE06 supercell at one k-point, with the atoms held where r²SCAN left them after a search in PBEsol, and corrected for its size", "program": "VASP 6.6.1, with our DFT code for the band gap and the permittivities, and pydefect 0.10.1 for the correction"}, "notes": ["Charges from +1 to −1 were calculated, in a supercell of 99 atoms whose images lie 11.0 Å apart. There, at one mean-value k-point, away from Γ, VASP relaxed twelve defect structures with PBEsol, and then, with r²SCAN, the best at each charge that the defect held. A relaxation stops, often at its first step in the second functional, once it is predicted to gain under 4 meV more in the first or 8 meV in the second, and that gain is counted. One that runs out of steps may have up to 50 meV left. The size correction (after Kumagai and Oba) uses a static permittivity of 12.1 to 17.3 by axis. Of two sites it is on the one that is lowest at a charge of +1, by 0.50 eV in PBEsol. Its other charges were started only there, and on another site its levels may differ.", "Only the nearest neighbours are listed, so longer bonds may be left out.", "The remaining notes are on the crystal's structure and ground state.", "The gap in r²SCAN is typically 20 to 30% too narrow, by our tests."], "caution": "Some of these results are doubtful; see the notes after them.", "values": {"host_band_gap_eV": 4.21, "stable_charges": [1, 0, -1], "transition_levels": [{"charges": "+1/0", "above_valence_band_eV": 3.6, "below_conduction_band_eV": 0.6}, {"charges": "0/-1", "above_valence_band_eV": 3.96, "below_conduction_band_eV": 0.24}]}, "structure": {"cell": {"a": 3.655, "c": 18.892}, "sites": [["Ca", "2a", 0, 0, 0], ["Ca", "4e", 0, 0, 0.1829], ["Al", "4e", 0, 0, 0.3975], ["O", "4e", 0, 0, 0.3031], ["O", "8g", 0, 0.5, 0.0832]], "relaxed_in": "r²SCAN", "starting_structure": "a calculated one from the Open Quantum Materials Database"}, "ground_state": {"method": "r²SCAN", "program": "our DFT code", "energy_above_hull_meV_per_atom": 42, "magnetic_order": "none"}, "notes_on_the_results": {"notes": ["VASP then ran HSE06 on three of the defect's structures and on the perfect cell, with the atoms held. Those are the states that were stable in r²SCAN or might become so, with any other spin that lay lowest in PBEsol but that neither of the two could hold, and the hybrid hasn't tested any other charge. The valence-band top is the perfect cell's highest level, moved by r²SCAN's step from its k-point to the true top, and the gap of 4.2 eV is HSE06's by our DFT code.", "As the Fermi level rises through the gap, the defect's charge goes from +1 to 0, then −1. (+1/0) lies 3.60 eV above the valence-band top and 0.60 eV below the conduction-band bottom. (0/−1) lies 3.96 eV above the valence-band top and 0.24 eV below the conduction-band bottom.", "Counting from the valence-band top, the study from r²SCAN's energies, in the same gap, has (+1/0) at 3.55 eV; (0/−1) at 4.00 eV.", "At a charge of +1, it has 9 O at 2.28 to 2.63 Å, where Ca had 9 O at 2.27 to 2.62 Å. At a charge of 0, with one unpaired electron, it has 9 O at 2.32 to 2.63 Å, where Ca had 9 O at 2.27 to 2.62 Å. At a charge of −1, it has 9 O at 2.33 to 2.67 Å, where Ca had 9 O at 2.27 to 2.62 Å.", "Where La has a partly filled d or f shell, its levels are less sure, since its structures and spins come from semilocal functionals, and a hybrid too can misplace such a shell. Not every starting structure settled in the search for a distortion that traps an electron at a charge of +1, so a lower state at a charge of 0 may have been missed.", "HSE06 often makes so wide a gap too narrow, by a few tenths of an eV or, in the widest, by over 2 eV, so levels may lie further from one edge or both than is given, and one just inside the true gap may be missed."], "on_the_method": {"known_error": "Twenty donors' levels were 0.13 eV from measured ones on average, but the eight deeper than 0.1 eV were 0.3 off and the worst 1.2."}}, "run_times": {"this_property": ["Our DFT code, r²SCAN single point (11 atoms, 100 k-points): 6 s on 4 vCPUs (Intel Xeon Platinum 8488C).", "Our DFT code, HSE06 single point with band energies (11 atoms, 49 k-points, bands at 1 k-point): 10 s on 16 vCPUs (AMD EPYC).", "Our DFT code, r²SCAN single point with band energies (11 atoms, 144 k-points, bands at 4 k-points): 5 s on 4 vCPUs (Intel Xeon 6975P-C).", "Our DFT code, r²SCAN DFPT Γ-point phonons, permittivity and Born charges with their ground state (11 atoms, 100 k-points, further k-points of its own for the field's response): 15 s on 16 vCPUs (AMD EPYC).", "pydefect, finite-size charge corrections, 16 runs: 2 to 4 s each on 4 vCPUs, summing to 38 s.", "Its runs, timed or not, include those on the perfect crystal, and the semilocal search for the defect's structures."]}}